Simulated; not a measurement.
{"formula": "Rb2CoFeSe4", "space_group": "Fddd", "property": "relaxed structure and formation energy", "method": {"name": "r²SCAN+rVV10", "program": "dft"}, "notes": ["A learned potential took the relaxation's first steps, and DFT finished it. No distortion of lower symmetry was looked for, except any that an order of spins or orbitals brings, so the crystal may be unstable against one.", "The hull is built from a list of measured and predicted phases of these elements, in the same method. Most of those were relaxed by a learned potential and then loosely by DFT, which in a few left the potential's cell as it was.", "In our tests the cohesive energies of 22 transition metals missed by 0.4 eV per atom on average, and a compound carries its elements' errors in proportion.", "The states at the Fermi level are averaged over about 0.1 eV.", "Our list of phases has no other structure of this formula, so none was compared.", "Without a U, r²SCAN+rVV10 can turn an insulating sulfide or selenide with moments into a metal, as r²SCAN did GaV₄S₈ in our tests, though most such metals had no gap in HSE06 either.", "r²SCAN+rVV10 can give a metal moments that are too large, or that the real one lacks, and can choose the wrong order."], "caution": "Some of these results are doubtful; see the notes after them.", "values": {"formation_energy_eV_per_atom": -0.824, "energy_above_hull_meV_per_atom": 19, "cohesive_energy_eV_per_atom": 3.62, "band_gap_eV": 0.0, "states_at_fermi_level_per_eV_per_atom": 0.48, "unenhanced_sommerfeld_coefficient_mJ_per_K2_per_mol_of_atoms": 1.12, "density_g_per_cm3": 4.41, "volume_Å3_per_atom": 28.34, "magnetic_order": "ferrimagnetic", "kind_of_order_is_decided_in_this_method": false, "net_moment_μB_per_formula_unit": 1.0, "dimensions_of_bonding": 3, "is_polar": false, "nearest_neighbours_Å": {"Co–Se": 2.33, "Fe–Se": 2.34, "Rb–Se": 3.51}, "neighbours": {"Rb": "8 Se (4 at 3.51, 2 at 3.54 and 2 at 3.62 Å)", "Co": "4 Se at 2.33 Å and 2 Fe at 2.83 Å [CoSe₄ tetrahedron]", "Fe": "4 Se at 2.34 Å and 2 Co at 2.83 Å [FeSe₄ tetrahedron, angles 105 to 112°]", "Se": "1 Co at 2.33 Å, 1 Fe at 2.34 Å (Co–Se–Fe 74°) and 4 Rb (2 at 3.51, 1 at 3.54 and 1 at 3.62 Å)"}, "lowest_mixture_of_other_formulas": [{"formula": "RbFeSe2", "space_group": "C2/c", "share_of_atoms": 0.5, "formation_energy_eV_per_atom": -0.933, "structure_is_from": "the Materials Project"}, {"formula": "Rb2Co3Se4", "space_group": "Ibam", "share_of_atoms": 0.338, "formation_energy_eV_per_atom": -0.716, "structure_is_by_analogy": true}, {"formula": "Rb2Se3", "space_group": "Cmc2_1", "share_of_atoms": 0.125, "formation_energy_eV_per_atom": -0.967, "structure_is_from": "the Materials Project"}, {"formula": "CoSe2", "space_group": "Pnnm", "share_of_atoms": 0.037, "formation_energy_eV_per_atom": -0.363, "structure_is_from": "the Materials Project"}], "energy_above_that_mixture_meV_per_atom": 19}, "structure": {"origin_choice": 2, "cell": {"a": 5.652, "b": 13.477, "c": 23.811}, "sites": [["Rb", "16g", 0.125, 0.125, 0.4454], ["Co", "8a", 0.125, 0.125, 0.125], ["Fe", "8b", 0.125, 0.125, 0.625], ["Se", "32h", 0.1241, 0.277, 0.3198]], "relaxed_in": "r²SCAN+rVV10", "before_relaxation": {"source": "a calculated one from the Alexandria database", "space_group": "Fddd", "origin_choice": 2, "cell": {"a": 5.59, "b": 14.02, "c": 24.343}, "sites": [["Rb", "16g", 0.125, 0.125, 0.445], ["Co", "8a", 0.125, 0.125, 0.125], ["Fe", "8b", 0.125, 0.125, 0.625], ["Se", "32h", 0.1242, 0.2808, 0.3207]]}}, "notes_on_the_results": {"notes": ["Through its 4 Se, Co shares edges with 2 Fe. Through its 4 Se, Fe shares edges with 2 Co. That count leaves out Rb.", "The formation energy is relative to bcc Rb, ferromagnetic fcc Co (lower in r²SCAN+rVV10 than its usual form), ferromagnetic bcc Fe and trigonal Se.", "The magnetic order is undecided, since the lowest states are too close to rank with confidence."], "on_the_method": {"known_error": "On compounds with a large volume per atom in our tests, it missed measured formation enthalpies by 0.06 eV per atom and volumes by 1.7% on average. Its competing phases and elements may have used any of our builds. Put on one zero, their energies agreed within 0.13 meV per atom in nine of ten, but about one magnetic run in fifty ended in another state."}}, "run_times": {"relaxation_and_ground_state": ["The learned potential PET-OMat, first guess at the structure, which DFT may not use (16 atoms): 10 s on 4 vCPUs (AMD EPYC).", "r²SCAN+rVV10 single point, 2 runs (16 atoms): 27 s (80 k-points, light settings) and 50 s (20 k-points, spin-polarised) on 4 vCPUs (Intel Xeon).", "r²SCAN+rVV10 single point, 28 runs (spin-polarised): from 7 s (16 atoms, 80 k-points, light settings) to 93 s (16 atoms, 240 k-points) on 16 vCPUs, summing to 19 min.", "r²SCAN+rVV10 relaxation, 5 runs (spin-polarised): from 46 s (16 atoms, 80 k-points, 6 steps) to 2.0 min (32 atoms, 40 k-points, 7 steps) on 16 vCPUs (Intel Xeon), summing to 6.4 min.", "r²SCAN+rVV10 single point with band energies, 3 runs (16 atoms, 240 k-points, spin-polarised): from 54 s (bands at 15 k-points) to 2.0 min (bands at 130 k-points) on 16 vCPUs (Intel Xeon), summing to 3.9 min.", "Together these used 7.9 vCPU-hours."]}}